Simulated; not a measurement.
{"formula": "BaSrCe2O6", "space_group": "P2_1/m", "property": "relaxed structure and formation energy", "method": {"name": "r²SCAN", "program": "dft", "known_error": "On oxides and halides in our tests, it missed measured formation enthalpies by 0.07 eV per atom and volumes by 1% on average."}, "notes": ["A learned potential took the relaxation's first steps, and DFT finished it. No distortion of lower symmetry was looked for, except any that an order of spins or orbitals brings, so the crystal may be unstable against one.", "The hull is built from a list of measured and predicted phases of these elements, in the same method. Most of those were relaxed by a learned potential and then loosely by DFT, which in a few left the potential's cell as it was.", "A label such as Ce1 counts that element's sites, in the structure's order.", "The formation energy is relative to bcc Ba, fcc Sr (ferromagnetic in r²SCAN, unlike the real metal; the moments lower that metal by about 8 meV per Sr atom), fcc Ce and O₂ molecules.", "The relaxed crystal is itself among the listed phases, one from the Materials Project.", "The gap in r²SCAN is typically 20 to 30% too narrow, by our tests."], "values": {"formation_energy_eV_per_atom": -3.418, "energy_above_hull_meV_per_atom": 21, "cohesive_energy_eV_per_atom": 6.3, "band_gap_eV": 2.54, "gap_is_direct": true, "least_direct_gap_eV": 2.54, "density_g_per_cm3": 6.02, "volume_Å3_per_atom": 16.58, "magnetic_order": "none", "dimensions_of_bonding": 3, "is_polar": false, "nearest_neighbours_Å": {"Ce–O": 2.24, "Sr–O": 2.53, "Ba–O": 2.66}, "neighbours": {"Ba": "10 O (8 at 2.66 to 3.08 and 2 at 3.47 to 3.55 Å) [2 more O at 3.84 Å]", "Sr": "8 O (4 at 2.53 to 2.62 and 4 at 2.94 to 3.15 Å) [2 more O at 3.64 to 3.69 Å]", "Ce1 and Ce2": "6 O at 2.24 to 2.27 Å [CeO₆ octahedron, angles 86 to 94°]", "O1": "2 Ce at 2.25 Å (150° apart), 1 Sr at 2.62 Å and 1 Ba at 2.67 Å", "O2": "2 Ce at 2.27 Å (148° apart), 1 Sr at 2.53 Å and 2 Ba at 2.88 and 3.47 Å", "O3": "2 Ce at 2.24 and 2.25 Å (154° apart), 2 Ba at 2.66 and 3.08 Å and 1 Sr at 2.94 Å", "O4": "2 Ce at 2.26 and 2.27 Å (148° apart), 2 Sr at 2.57 and 3.15 Å and 1 Ba at 2.93 Å"}, "shortest_distances_of_other_pairs_Å": {"Sr–Ce": 3.6, "Ba–Ce": 3.62}, "lowest_mixture_of_other_formulas": [{"formula": "BaCeO3", "space_group": "Pnma", "share_of_atoms": 0.5, "formation_energy_eV_per_atom": -3.428, "structure_is_from": "the Materials Project"}, {"formula": "Sr2CeO4", "space_group": "Pbam", "share_of_atoms": 0.35, "formation_energy_eV_per_atom": -3.335, "structure_is_from": "the Materials Project"}, {"formula": "CeO2", "space_group": "Fm-3m", "share_of_atoms": 0.15, "formation_energy_eV_per_atom": -3.718, "structure_is_from": "the Materials Project"}], "energy_above_that_mixture_meV_per_atom": 21}, "structure": {"cell": {"a": 6.132, "b": 8.716, "c": 6.204, "beta": 89.9}, "sites": [["Ba", "2e", 0.0078, 0.25, 0.534], ["Sr", "2e", 0.4895, 0.25, 0.0392], ["Ce", "2a", 0, 0, 0], ["Ce", "2d", 0.5, 0, 0.5], ["O", "2e", 0.5803, 0.25, 0.4513], ["O", "2e", 0.8986, 0.25, 0.9853], ["O", "4f", 0.2101, 0.0426, 0.29], ["O", "4f", 0.2946, 0.0555, 0.7952]], "relaxed_in": "r²SCAN", "before_relaxation": {"source": "a calculated one from the Materials Project", "space_group": "P2_1/m", "cell": {"a": 6.169, "b": 8.773, "c": 6.249, "beta": 90.13}, "sites": [["Ba", "2e", 0.0079, 0.25, 0.5346], ["Sr", "2e", 0.4904, 0.25, 0.0381], ["Ce", "2a", 0, 0, 0], ["Ce", "2d", 0.5, 0, 0.5], ["O", "2e", 0.5812, 0.25, 0.4532], ["O", "2e", 0.8968, 0.25, 0.982], ["O", "4f", 0.209, 0.0435, 0.2901], ["O", "4f", 0.2951, 0.0543, 0.7951]]}}, "notes_on_the_results": {"notes": ["Through its 10 O, Ba shares faces with 1 Sr and 4 Ce, edges with 2 Ba, 2 Sr and 4 Ce, and corners with 4 Ba and 5 Sr. Through its 8 O, Sr shares faces with 1 Ba and 2 Ce, edges with 2 Ba, 2 Sr and 4 Ce, and corners with 5 Ba and 2 Ce. Through its 6 O, Ce1 shares faces with 2 Ba, edges with 2 Ba and 4 Sr, and corners with 6 Ce (Ce–O–Ce 148 to 154°). Through its 6 O, Ce2 shares faces with 2 Ba and 2 Sr, edges with 2 Ba, and corners with 2 Sr and 6 Ce (Ce–O–Ce 148 to 154°).", "Learned potentials relaxed some other structures of this formula and put them higher, and DFT didn't calculate them, so one may still be lower. The nearest are in space groups Cmmm and P4/mmm, and are estimated to lie about 40 and 105 meV per atom higher.", "No moments survive from a start with parallel spins.", "The band gap is direct, at Γ."]}, "run_times": {"relaxation_and_ground_state": ["r²SCAN single point (20 atoms, 36 k-points, spin-polarised): 61 s on 4 vCPUs (Intel Xeon 6975P-C).", "r²SCAN single point (20 atoms, 108 k-points): 23 s on 16 vCPUs (AMD EPYC).", "r²SCAN relaxation (20 atoms, 36 k-points, 7 steps): 75 s on 4 vCPUs (Intel Xeon 6975P-C).", "r²SCAN single point with band energies, 2 runs (20 atoms, 36 k-points): 47 s (bands at 15 k-points) and 69 s (bands at 88 k-points) on 4 vCPUs (Intel Xeon).", "Together these used 23 vCPU-minutes."]}}